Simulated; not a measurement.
{"formula": "K2LiSbS4", "space_group": "I-42m", "property": "relaxed structure and formation energy", "method": {"name": "r²SCAN+rVV10", "program": "dft"}, "notes": ["A learned potential took the relaxation's first steps, and DFT finished it. No distortion of lower symmetry was looked for, except any that an order of spins or orbitals brings, so the crystal may be unstable against one.", "The values with spin–orbit coupling rest on a further run, with no atom moved. All the others leave it out.", "The hull is built from a list of measured and predicted phases of these elements, in the same method. Most of those were relaxed by a learned potential and then loosely by DFT, which in a few left the potential's cell as it was.", "The formation energy is relative to bcc K, bcc Li, rhombohedral Sb and orthorhombic S₈.", "Our list of phases has no other structure of this formula, so none was compared.", "The gap in r²SCAN+rVV10 is typically 20 to 30% too narrow, by our tests."], "values": {"formation_energy_eV_per_atom": -1.046, "energy_above_hull_meV_per_atom": 8, "cohesive_energy_eV_per_atom": 3.37, "band_gap_eV": 2.77, "gap_is_direct": true, "least_direct_gap_eV": 2.77, "density_g_per_cm3": 2.85, "volume_Å3_per_atom": 24.38, "magnetic_order": "none", "formation_energy_with_spin_orbit_eV_per_atom": -1.044, "band_gap_with_spin_orbit_eV": 2.76, "least_direct_gap_with_spin_orbit_eV": 2.76, "dimensions_of_bonding": 3, "is_polar": false, "nearest_neighbours_Å": {"Sb–S": 2.35, "Li–S": 2.56, "K–S": 3.23}, "neighbours": {"K": "8 S (4 at 3.23 and 4 at 3.39 Å) and 2 K at 3.28 Å", "Li": "4 S at 2.56 Å [LiS₄ tetrahedron, angles 91 to 120°]", "Sb": "4 S at 2.35 Å [SbS₄ tetrahedron, angles 102 to 113°]", "S": "1 Sb at 2.35 Å, 1 Li at 2.56 Å and 4 K (2 at 3.23 and 2 at 3.39 Å)"}, "shortest_distances_of_other_pairs_Å": {"Li–Sb": 3.28, "K–Li": 3.85, "K–Sb": 3.85}, "lowest_mixture_of_other_formulas": [{"formula": "K3SbS4", "space_group": "Cmc2_1", "share_of_atoms": 0.5, "formation_energy_eV_per_atom": -1.079, "structure_is_from": "the Materials Project"}, {"formula": "KLi2SbS4", "space_group": "I-42m", "share_of_atoms": 0.5, "formation_energy_eV_per_atom": -1.03, "structure_is_from": "Alexandria"}], "energy_above_that_mixture_meV_per_atom": 8}, "structure": {"cell": {"a": 7.709, "c": 6.563}, "sites": [["K", "4c", 0, 0.5, 0], ["Li", "2a", 0, 0, 0], ["Sb", "2b", 0, 0, 0.5], ["S", "8i", 0.1673, 0.1673, 0.2739]], "relaxed_in": "r²SCAN+rVV10", "before_relaxation": {"source": "a calculated one from the Alexandria database", "space_group": "I-42m", "cell": {"a": 7.887, "c": 6.711}, "sites": [["K", "4c", 0, 0.5, 0], ["Li", "2a", 0, 0, 0], ["Sb", "2b", 0, 0, 0.5], ["S", "8i", 0.1648, 0.1648, 0.2764]]}}, "notes_on_the_results": {"notes": ["Through its 4 S, Li shares edges with 2 Sb. Through its 4 S, Sb shares edges with 2 Li. That count leaves out K.", "No moments survive from a start with parallel spins.", "The band gap is direct, at the zone-boundary point k = (1, 0, 0). Here k is in the reciprocal axes of the conventional cell."], "on_the_method": {"known_error": "On compounds with a large volume per atom in our tests, it missed measured formation enthalpies by 0.06 eV per atom and volumes by 1.7% on average. Its competing phases and elements may have used any of our builds. Put on one zero, their energies agreed within 0.13 meV per atom in nine of ten, but about one magnetic run in fifty ended in another state."}}, "run_times": {"relaxation_and_ground_state": ["The learned potential PET-MAD, first guess at the structure, which DFT may not use (8 atoms): 17 s on 4 vCPUs (Intel Xeon).", "r²SCAN+rVV10 single point, 3 runs (8 atoms): from 5 s (3×3×3 k-mesh) to 17 s (192 k-points) on 4 vCPUs (Intel Xeon), summing to 34 s.", "r²SCAN+rVV10 relaxation (8 atoms, 45 k-points, 6 steps): 18 s on 4 vCPUs (Intel Xeon).", "r²SCAN+rVV10 single point with band energies, 2 runs (8 atoms, 45 k-points): 10 s (bands at 13 k-points) and 11 s (bands at 36 k-points) on 4 vCPUs (Intel Xeon).", "r²SCAN+rVV10+SOC single point with band energies (8 atoms, 3×3×3 k-mesh, bands at 7 k-points): 10 s on 4 vCPUs (Intel Xeon).", "Together these used 6.7 vCPU-minutes."]}}